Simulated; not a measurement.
{"series": "Interstitial H, in a stack of orthorhombic Hf₀.₅Zr₀.₅O₂ between TiN(111) electrodes, by its depth", "what_changes": "its depth", "about": "These values are gathered from the members' own records, and the series may have further members that aren't given here. A pair of members is compared in the methods that have both. The methods disagree on it if two put it in opposite orders, each by more than any stated margin, and it's otherwise too close to tell if one is within that margin. Signs are counted likewise. A percentage is null where the mean size is within the margin. Agreement between methods doesn't show that they're right.", "quantities": [{"quantity": "the formation energy at the electrode's Fermi level, with atoms from their elements, in eV", "methods_and_checks": ["Plane-wave PAW DFT, with waves that fade out about a cutoff of 510 eV and end at 561, a shifted 2×2×1 k-mesh and 0.2 eV of Gaussian smearing, extrapolated to none. The meta-GGA r²SCAN relaxed all the atoms, and so did the screened hybrid HSE06 for a defect that was put over 3.5 Å into the oxide. The other values, with the meta-GGA LAK's and the GGA PBEsol's, are single points on r²SCAN's structures. Each functional's last run had a search for lower electronic states, and a free spin unless a note says otherwise. A hybrid gives the oxide the widest gap of these, and is the least suited to the metal. Against 10 measured barriers for electrons, in stacks with stoichiometric interfaces, HSE06 was 1.34 eV off on average (42% of their size), mostly too low. That failed our check, as it did no better between like cases than predicting no change. Against 8 measured barriers for electrons, in stacks with oxidised interfaces, HSE06 was 0.80 eV off on average (25% of their size), mostly too low. That failed our check, as it did no better between like cases than predicting no change. A defect's shift of the barrier had the measured sign in 9 of 9 cases in HSE06, as a median over sites, though 7 of those medians were under 0.1 eV. No formation energy or size of a shift was checked. The cell is neutral, so any charge on the defect comes from the electrodes, whose Fermi level sets it. Every value is for this cell's 6.3 × 10¹³ defects per cm², with no correction to a lone defect. Inside the oxide that density favours smaller charges, lowers a positive defect's levels and raises a negative one's. No value has vibrations or temperature."], "members": [{"member": "2.6 Å inside the electrode from interface 1", "note": "In HSE06, LAK, r²SCAN and PBEsol the oxide's inner atoms hold a little charge at the Fermi level, in the tails of the electrode's states or in states of their own. With a free spin HSE06 makes a false magnet of this electrode (0.10 μB on its average atom), so its values here have no spin. In LAK and r²SCAN the spins of far atoms differ from the clean stack's, which adds noise to that energy.", "HSE06": 2.08, "LAK": 2.15, "r²SCAN": 2.09, "PBEsol": 1.93}, {"member": "1.8 Å from the electrode's outer plane at interface 1", "note": "In HSE06, LAK, r²SCAN and PBEsol the oxide's inner atoms hold a little charge at the Fermi level, in the tails of the electrode's states or in states of their own. With a free spin HSE06 makes a false magnet of this electrode (0.10 μB on its average atom), so its values here have no spin. In LAK the spins of far atoms differ from the clean stack's, which adds noise to that energy.", "HSE06": -1.01, "LAK": -0.75, "r²SCAN": -0.87, "PBEsol": -0.94}, {"member": "8.0 Å from the electrode's outer plane at interface 1, in the orthorhombic Hf₀.₅Zr₀.₅O₂", "note": "In HSE06 the bonding also changed over 5 Å from the defect (O146–Zr158), which is particular to this model, and the bands' shifts include that dipole. In LAK and r²SCAN the oxide's inner atoms hold a little charge at the Fermi level, in the tails of the electrode's states or in states of their own. With a free spin HSE06 makes a false magnet of this electrode (0.10 μB on its average atom), so its values here have no spin. In LAK and r²SCAN the spins of far atoms differ from the clean stack's, which adds noise to that energy.", "HSE06": 0.3, "LAK": 0.36, "r²SCAN": 0.36}, {"member": "1.8 Å from the electrode's outer plane at interface 2", "note": "In HSE06, LAK, r²SCAN and PBEsol the oxide's inner atoms hold a little charge at the Fermi level, in the tails of the electrode's states or in states of their own. With a free spin HSE06 makes a false magnet of this electrode (0.10 μB on its average atom), so its values here have no spin. In LAK the spins of far atoms differ from the clean stack's, which adds noise to that energy.", "HSE06": -0.78, "LAK": -0.68, "r²SCAN": -0.73, "PBEsol": -0.74}], "agreement": {"margin": 0.05, "all methods": {"on_each_member's_sign": {"agree": 4, "disagree": 0}, "on_each_pair's_order": {"agree": 6, "disagree": 0}}, "LAK against HSE06": {"on_each_member's_sign": {"agree": 4, "disagree": 0}, "on_each_pair's_order": {"agree": 6, "disagree": 0}, "mean_difference": 0.122, "mean_absolute_difference_as_percent_of_the_mean_size": 11.8, "mean_absolute_difference_in_changes_between_members_as_percent_of_their_mean_size": 6.1}, "r²SCAN against HSE06": {"on_each_member's_sign": {"agree": 4, "disagree": 0}, "on_each_pair's_order": {"agree": 6, "disagree": 0}, "mean_difference": 0.065, "mean_absolute_difference_as_percent_of_the_mean_size": 6.2, "mean_absolute_difference_in_changes_between_members_as_percent_of_their_mean_size": 3.9}, "PBEsol against HSE06": {"on_each_member's_sign": {"agree": 3, "disagree": 0}, "on_each_pair's_order": {"agree": 3, "disagree": 0}, "mean_difference": -0.0133, "mean_absolute_difference_as_percent_of_the_mean_size": 6.7, "mean_absolute_difference_in_changes_between_members_as_percent_of_their_mean_size": 7.1}}}, {"quantity": "the shift of the electron barrier at the nearer interface, in eV", "methods_and_checks": ["Plane-wave PAW DFT, with waves that fade out about a cutoff of 510 eV and end at 561, a shifted 2×2×1 k-mesh and 0.2 eV of Gaussian smearing, extrapolated to none. The meta-GGA r²SCAN relaxed all the atoms, and so did the screened hybrid HSE06 for a defect that was put over 3.5 Å into the oxide. The other values, with the meta-GGA LAK's and the GGA PBEsol's, are single points on r²SCAN's structures. Each functional's last run had a search for lower electronic states, and a free spin unless a note says otherwise. A hybrid gives the oxide the widest gap of these, and is the least suited to the metal. Against 10 measured barriers for electrons, in stacks with stoichiometric interfaces, HSE06 was 1.34 eV off on average (42% of their size), mostly too low. That failed our check, as it did no better between like cases than predicting no change. Against 8 measured barriers for electrons, in stacks with oxidised interfaces, HSE06 was 0.80 eV off on average (25% of their size), mostly too low. That failed our check, as it did no better between like cases than predicting no change. A defect's shift of the barrier had the measured sign in 9 of 9 cases in HSE06, as a median over sites, though 7 of those medians were under 0.1 eV. No formation energy or size of a shift was checked. The cell is neutral, so any charge on the defect comes from the electrodes, whose Fermi level sets it. Every value is for this cell's 6.3 × 10¹³ defects per cm², with no correction to a lone defect. Inside the oxide that density favours smaller charges, lowers a positive defect's levels and raises a negative one's. No value has vibrations or temperature."], "members": [{"member": "2.6 Å inside the electrode from interface 1", "note": "In HSE06, LAK, r²SCAN and PBEsol the oxide's inner atoms hold a little charge at the Fermi level, in the tails of the electrode's states or in states of their own. With a free spin HSE06 makes a false magnet of this electrode (0.10 μB on its average atom), so its values here have no spin. In LAK and r²SCAN the spins of far atoms differ from the clean stack's, which adds noise to that energy.", "HSE06": 0.0, "LAK": 0.0, "r²SCAN": -0.01, "PBEsol": -0.01}, {"member": "1.8 Å from the electrode's outer plane at interface 1", "note": "In HSE06, LAK, r²SCAN and PBEsol the oxide's inner atoms hold a little charge at the Fermi level, in the tails of the electrode's states or in states of their own. With a free spin HSE06 makes a false magnet of this electrode (0.10 μB on its average atom), so its values here have no spin. In LAK the spins of far atoms differ from the clean stack's, which adds noise to that energy.", "HSE06": 0.0, "LAK": 0.01, "r²SCAN": 0.0, "PBEsol": 0.0}, {"member": "1.8 Å from the electrode's outer plane at interface 2", "note": "In HSE06, LAK, r²SCAN and PBEsol the oxide's inner atoms hold a little charge at the Fermi level, in the tails of the electrode's states or in states of their own. With a free spin HSE06 makes a false magnet of this electrode (0.10 μB on its average atom), so its values here have no spin. In LAK the spins of far atoms differ from the clean stack's, which adds noise to that energy.", "HSE06": 0.06, "LAK": 0.04, "r²SCAN": 0.05, "PBEsol": 0.04}], "agreement": {"margin": 0.02, "all methods": {"on_each_member's_sign": {"agree": 1, "disagree": 0, "too_close_to_tell": 2}, "on_each_pair's_order": {"agree": 2, "disagree": 0, "too_close_to_tell": 1}}, "LAK against HSE06": {"on_each_member's_sign": {"agree": 1, "disagree": 0, "too_close_to_tell": 2}, "on_each_pair's_order": {"agree": 2, "disagree": 0, "too_close_to_tell": 1}, "mean_difference": -0.00333, "mean_absolute_difference_as_percent_of_the_mean_size": null, "mean_absolute_difference_in_changes_between_members_as_percent_of_their_mean_size": 50.0}, "r²SCAN against HSE06": {"on_each_member's_sign": {"agree": 1, "disagree": 0, "too_close_to_tell": 2}, "on_each_pair's_order": {"agree": 2, "disagree": 0, "too_close_to_tell": 1}, "mean_difference": -0.00667, "mean_absolute_difference_as_percent_of_the_mean_size": null, "mean_absolute_difference_in_changes_between_members_as_percent_of_their_mean_size": 16.7}, "PBEsol against HSE06": {"on_each_member's_sign": {"agree": 1, "disagree": 0, "too_close_to_tell": 2}, "on_each_pair's_order": {"agree": 2, "disagree": 0, "too_close_to_tell": 1}, "mean_difference": -0.01, "mean_absolute_difference_as_percent_of_the_mean_size": null, "mean_absolute_difference_in_changes_between_members_as_percent_of_their_mean_size": 33.3}}}]}